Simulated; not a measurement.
{"step": "H2* → 2 H*", "face": "Ru(10-11)", "about": "Part of a network of reactions for the thermal atomic layer deposition of Ru on itself. The slab was cut from the crystal at rev-vdW-DF2's lattice (a = 2.711, c = 4.276 Å), and is 6.5 Å thick, with its lowest 50% of atoms held. In rev-vdW-DF2 its surface energy is 10% above that of the lowest face that was tried, (0001). In rev-vdW-DF2's tests of this slab with Cl, CO and an adatom, a finer k-mesh than the energies' moved an energy of adsorption by up to 0.02 eV (1.0%), a wider cell (where the site was the same) by 0.008 eV (0.4%), and more held layers by 0.09 eV (4.8%), where the percentages are of those energies' mean size.", "method": "Plane-wave PAW DFT in our DFT code. rev-vdW-DF2 made the structures and vibrations, from starts that learned potentials proposed, and r²SCAN+rVV10, optB88-vdW and RPBE are single points on those structures. optB88-vdW is close kin to rev-vdW-DF2, so their agreement shows little, and RPBE has no dispersion, so it binds large fragments too weakly. A star marks what is adsorbed. Each fragment is alone in its cell on a clean face, where a film that grows is crowded and rough. Energies are electronic, with no zero-point energy unless they say so. The slab is Ru56, with its lowest 28 atoms held, in a cell of 0.93 nm² by 22.5 Å, with a dipole correction. Its k-mesh is 2×2 shifted for structures and 3×3 for energies, which are extrapolated from a Gaussian smearing of 0.2 eV. Each energy had a search for lower electronic states. rev-vdW-DF2's also tested for a magnet, and the other methods have spin only where it found one. Wavenumbers are with the slab held still, so by the reduced mass the stretch of a bond to one of its atoms is too low, by up to about half where that atom is much the lighter. Reactants and products are each at their lowest found, and apart, from runs that aren't among those timed here. For a metal complex that any cycle doses, a whole silane, H2, O2, O3 and N2O, that is only among the forms in which it lands from the gas. Free molecules and solids were relaxed in rev-vdW-DF2 too, in cells and meshes of their own, and each method has one cutoff for them and the slab. Atoms count as bonded within 1.22 times the sum of their covalent radii plus 0.1 Å, and hollows of different stacking aren't told apart.", "search": "The learned potential PET-MAD began 36 scans and 80 guesses with the bonds half made, and refined the lowest. Another learned potential climbed from 32 copies of the lowest tops. DFT tried 2 of the lowest paths, and a lower one may exist. Moves between sites and conformers are taken to be faster than the step. One calculator jumped between all these structures, which is the likely cause of any warning on its trajectory's energy.", "known_errors": ["Against 15 barriers of small molecules on Ru, Rh, Ir and NiAl, derived from measurements (three are those of functionals that match molecular beams, one of them RPBE), the mean absolute error was 0.41 eV (46% of the mean size) in rev-vdW-DF2, 0.50 (55%) in r²SCAN+rVV10, 0.35 (39%) in optB88-vdW and 0.16 (18%) in RPBE. On average rev-vdW-DF2 put the 7 from the gas 0.56 eV (77%) too low, the 5 splittings on the surface 0.29 eV (31%) too low and the 3 recombinations 0.28 eV (22%) too high. In rev-vdW-DF2, 29 differences between them of over 0.2 eV (0.87 on average) were 58% off, and 86% had the right sign. So rev-vdW-DF2 missed our pass mark (0.2 eV and 25%, with differences under 50% off and 85% right in sign). RPBE met it. Trends between faces are barely tested. No measured case had a halogen, a precursor or a large ligand, or was on Mo or a silicide.", "A random 162 steps were searched again on PET-MAD alone, about three times as hard and from another seed. In rev-vdW-DF2 its top was over 0.1 eV lower (about 14% of a typical barrier) in 24, and that much higher in 11. Only 10 of the lower ones were converged saddles that lead to the products, and those were at most 0.5 eV lower.", "As a test of the program alone, VASP made r²SCAN+rVV10 single points on the same structures for 1099 steps of smaller fragments without spin. Its barriers differed from our DFT code's by a mean 0.004 eV (0.6% of their mean size), and by at most 0.03."], "outcome": "The top is a saddle that was converged on DFT's forces, with a negative curvature along its mode. DFT relaxations from its two sides gave the structures before and after it. Those could stop at 0.05 eV/Å, so either may be a shelf and no true minimum.", "top_above_the_reactants_eV": {"rev-vdW-DF2": 0.03, "r²SCAN+rVV10": 0.02, "optB88-vdW": 0.05, "RPBE": 0.04, "range": "0.03 eV, of values near zero (0.03 eV without RPBE)"}, "top_above_the_free_molecule_eV": {"rev-vdW-DF2": -0.5, "r²SCAN+rVV10": -0.67, "optB88-vdW": -0.42, "RPBE": -0.28, "range": "0.39 eV, 83% of their mean size (0.25 eV without RPBE)", "signs": "agree"}, "reaction_energy_eV": {"rev-vdW-DF2": -0.81, "r²SCAN+rVV10": -0.92, "optB88-vdW": -0.74, "RPBE": -0.74, "range": "0.18 eV, 22% of their mean size (0.18 eV without RPBE)", "signs": "agree"}, "rates": {"about": "By transition-state theory, at kT/h over the highest in free energy of the top and the two sides, with no tunnelling, diffusion or count of equivalent paths. Where two fragments meet, a constant is per site, and is to be multiplied by both coverages. The adsorbate's atoms vibrate harmonically on a rigid slab, with imaginary modes and those under 50 cm⁻¹ raised to that, which understates the entropy of what is loosely bound.", "°C": [200, 300, 400], "forward": {"rev-vdW-DF2_zero_point_change_to_the_top_eV": -0.07, "rev-vdW-DF2_prefactor_over_the_top_at_300_°C_per_s": "5.7e+12", "log10_rate_constant_per_s": {"rev-vdW-DF2": [13.0, 13.1, 13.1], "r²SCAN+rVV10": [13.0, 13.1, 13.1], "optB88-vdW": [12.9, 12.9, 12.9], "RPBE": [13.0, 13.0, 13.0], "range": [0.1, 0.2, 0.2], "range_without_RPBE": [0.1, 0.2, 0.2]}}, "backward": {"rev-vdW-DF2_zero_point_change_to_the_top_eV": -0.05, "rev-vdW-DF2_prefactor_over_the_top_at_300_°C_per_s": "3.8e+13", "log10_rate_constant_per_s": {"rev-vdW-DF2": [4.9, 6.6, 7.7], "r²SCAN+rVV10": [3.8, 5.7, 7.0], "optB88-vdW": [5.6, 7.1, 8.1], "RPBE": [5.7, 7.2, 8.2], "range": [1.9, 1.5, 1.2], "range_without_RPBE": [1.8, 1.4, 1.1]}}, "from_the_gas": {"about": "Of an ideal gas that is trapped at every collision, and then either leaves or takes this step, on 15 sites a nm².", "collisions_per_site_and_s_at_10_Pa": [57000.0, 52000.0, 48000.0], "log10_chance_per_collision": {"rev-vdW-DF2": [0.0, 0.0, 0.0], "r²SCAN+rVV10": [0.0, 0.0, 0.0], "optB88-vdW": [0.0, 0.0, 0.0], "RPBE": [0.0, 0.0, -0.1], "range": [0.0, 0.0, 0.1], "range_without_RPBE": [0.0, 0.0, 0.0]}}}, "in_rev-vdW-DF2": {"apart": {"H2*": "H to 1 Ru (×2)", "H*": "H to 3 Ru"}, "along_the_path": {"before": {"eV_against_the_top_on_the_structures_mesh": -0.03, "parting_H1–H2_Å": 0.9, "bonded": "H to 1 Ru (×2)"}, "top": {"eV_against_the_top_on_the_structures_mesh": 0.0, "parting_H1–H2_Å": 1.07, "bonded": "H to 1 Ru (×2)"}, "after": {"eV_against_the_top_on_the_structures_mesh": -0.71, "parting_H1–H2_Å": 3.18, "bonded": "H to 2 Ru; H to 3 Ru"}}, "at_the_top": {"bonds_to_the_slab_Å": {"H1–Ru(s)": [1.7], "H2–Ru(s)": [1.68]}, "bader_charge_e": -0.12, "bader_charges_e": {"H1": -0.05, "H2": -0.07}, "work_function_eV": {"clean": 5.2, "with_it": 5.12}, "d_band_centre_of_the_bonded_atoms_when_clean_eV": -1.37, "largest_move_of_a_slab_atom_Å": 0.09, "wavenumbers_cm-1": "612i 262 293 354 1778 1853", "structure_Å": "H1 0.00 0.00 1.41; H2 -1.01 0.02 1.77; Ru(s) -1.06 0.02 0.09"}}, "doubts": ["Some of these results are doubtful; see the notes after them."], "notes_on_the_results": {"doubts": ["On PET-MAD the molecule broke as it landed in 35 of 40 tries, so it probably also has a faster way to split than this one."]}, "run_times": ["a search for a fragment's poses with the learned potential PET-MAD (58 atoms): 219 s on 16 vCPUs (Intel Xeon).", "a search for a step's saddles with the learned potential PET-MAD (58 atoms): 1,386 s on 16 vCPUs (Intel Xeon).", "rev-vdW-DF2 search for a saddle and its ends in our DFT code, with the learned potential PET-MAD choosing the steps, 2 runs (58 atoms): 348 to 2,172 s each on 16 vCPUs (AMD EPYC).", "rev-vdW-DF2 relaxation of a slab in our DFT code (56 atoms): 27 s on 16 vCPUs (AMD EPYC).", "rev-vdW-DF2 single point on a slab in our DFT code, with a search for lower electronic states, 3 runs (56 to 58 atoms): 19 to 367 s each on 16 vCPUs (AMD EPYC, Intel Xeon).", "r²SCAN+rVV10 single point on a slab in our DFT code, with a search for lower electronic states, 2 runs (56 to 58 atoms): 124 to 134 s each on 16 vCPUs (AMD EPYC).", "optB88-vdW single point on a slab in our DFT code, with a search for lower electronic states, 2 runs (56 to 58 atoms): 45 to 65 s each on 16 vCPUs (AMD EPYC, Intel Xeon).", "RPBE single point on a slab in our DFT code, with a search for lower electronic states, 2 runs (56 to 58 atoms): 54 to 65 s each on 16 vCPUs (Intel Xeon).", "searches for saddles and their ends with a learned potential, and not DFT (58 atoms): 15 s on one shared H100.", "rev-vdW-DF2 force constants of an adsorbate by finite differences in our DFT code (58 atoms): 209 s on 16 vCPUs (Intel Xeon)."]}